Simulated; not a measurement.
{"formula": "CaH2", "space_group": "P6_3/mmc", "property": "Bader charges", "method": {"name": "r²SCAN, with Bader's analysis of the density", "program": "our DFT code", "known_error": "In our tests on over 100 crystals, our DFT code's and VASP's mean charges of an element differed by 0.01 e in the median, and by about 0.3 e at most, in perchlorates, where our DFT code's match a calculation with all the electrons."}, "notes": ["A Bader charge is not an oxidation state: in a salt it's usually smaller, and in an alloy it also counts how the atoms share the space.", "Our own script averages the atoms' charges, and gives any maximum of the density on a bond between two like atoms of a non-metal or metalloid to those atoms.", "The remaining notes are on the crystal's structure and ground state.", "A real form can lie above another if it is made at high pressure or temperature. DFT can also misrank two forms, as r²SCAN puts rutile above anatase, and hcp Co above bcc.", "The gap in r²SCAN is typically 20 to 30% too narrow, by our tests."], "values": {"mean_charges_e": {"Ca": 1.46, "H": -0.73}, "mean_basin_volumes_Å3": {"Ca": 13.0, "H": 10.1}}, "structure": {"cell": {"a": 3.798, "c": 5.334}, "sites": [["Ca", "2c", "1/3", "2/3", 0.25], ["H", "2a", 0, 0, 0], ["H", "2d", "1/3", "2/3", 0.75]], "relaxed_in": "r²SCAN", "starting_structure": "a calculated one from the Materials Project"}, "ground_state": {"method": "r²SCAN", "program": "our DFT code", "energy_above_hull_meV_per_atom": 61, "magnetic_order": "none"}, "notes_on_the_results": {"notes": ["The remaining notes are on the crystal's structure and ground state.", "The crystal's relaxation began in space group Cmcm with 6 atoms in the primitive cell, and ended within 0.03 Å of the higher symmetry of space group P6_3/mmc.", "The crystal lies 61 meV per atom above another structure of this formula, a measured one (COD 4103660) in space group Pnma."]}, "run_times": {"this_property": ["Our DFT code, r²SCAN single point with Bader charges (6 atoms, 600 k-points): 4 s on 4 vCPUs (AMD EPYC)."]}}